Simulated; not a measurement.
{"formula": "VPd12Sb3", "space_group": "P4/mmm", "property": "relaxed structure and formation energy", "method": {"name": "r²SCAN", "program": "dft", "known_error": "On magnetic metals in our tests, it missed measured formation enthalpies by 0.08 eV per atom and volumes by 2% on average. Its competing phases and elements may have used any of our builds. Put on one zero, their energies agreed within 0.13 meV per atom in nine of ten, but about one magnetic run in fifty ended in another state."}, "notes": ["A learned potential took the relaxation's first steps, and DFT finished it. No distortion of lower symmetry was looked for, except any that an order of spins or orbitals brings, so the crystal may be unstable against one.", "The values with spin–orbit coupling rest on a further run, with no atom moved and the spins started along c. All the others leave it out.", "The hull is built from a list of measured and predicted phases of these elements, in the same method. Most of those were relaxed by a learned potential and then loosely by DFT, which in a few left the potential's cell as it was.", "In our tests the cohesive energies of 22 transition metals missed by 0.4 eV per atom on average, and a compound carries its elements' errors in proportion.", "The states at the Fermi level are averaged over about 0.1 eV.", "A label such as Pd1 counts that element's sites, in the structure's order.", "The formation energy is relative to bcc V, fcc Pd (ferromagnetic in r²SCAN, unlike the real metal; the moments lower that metal by about 10 meV per Pd atom) and rhombohedral Sb.", "Our list of phases has no other structure of this formula, so none was compared.", "r²SCAN can give a metal moments that are too large, or that the real one lacks, and can choose the wrong order."], "caution": "Some of these results are doubtful; see the notes after them.", "structure": {"cell": {"a": 3.994, "c": 15.938}, "sites": [["V", "1a", 0, 0, 0], ["Pd", "1c", 0.5, 0.5, 0], ["Pd", "1d", 0.5, 0.5, 0.5], ["Pd", "2h", 0.5, 0.5, 0.2494], ["Pd", "4i", 0, 0.5, 0.1187], ["Pd", "4i", 0, 0.5, 0.374], ["Sb", "1b", 0, 0, 0.5], ["Sb", "2g", 0, 0, 0.2406]], "relaxed_in": "r²SCAN", "before_relaxation": {"source": "a calculated one from the Alexandria database", "space_group": "P4/mmm", "cell": {"a": 4.021, "c": 16.114}, "sites": [["V", "1a", 0, 0, 0], ["Pd", "1c", 0.5, 0.5, 0], ["Pd", "1d", 0.5, 0.5, 0.5], ["Pd", "2h", 0.5, 0.5, 0.2466], ["Pd", "4i", 0, 0.5, 0.117], ["Pd", "4i", 0, 0.5, 0.3729], ["Sb", "1b", 0, 0, 0.5], ["Sb", "2g", 0, 0, 0.2437]]}}, "values": {"formation_energy_eV_per_atom": -0.338, "energy_above_hull_meV_per_atom": 52, "cohesive_energy_eV_per_atom": 4.18, "band_gap_eV": 0.0, "states_at_fermi_level_per_eV_per_atom": 0.34, "unenhanced_sommerfeld_coefficient_mJ_per_K2_per_mol_of_atoms": 0.8, "density_g_per_cm3": 11.06, "volume_Å3_per_atom": 15.89, "magnetic_order": "antiferromagnetic", "kind_of_order_is_decided_in_this_method": false, "net_moment_μB_per_formula_unit": 0.0, "formation_energy_with_spin_orbit_eV_per_atom": -0.332, "band_gap_with_spin_orbit_eV": 0.0, "states_at_fermi_level_with_spin_orbit_per_eV_per_atom": 0.35, "dimensions_of_bonding": 3, "is_polar": false, "nearest_neighbours_Å": {"Pd–Pd": 2.75, "V–Pd": 2.75, "Pd–Sb": 2.79}, "neighbours": {"V": "12 Pd (8 at 2.75 and 4 at 2.82 Å) [cuboctahedron]", "Pd1": "8 Pd at 2.75 Å and 4 V at 2.82 Å [cuboctahedron]", "Pd2 and Pd3": "4 Sb at 2.82 to 2.83 Å and 8 Pd at 2.82 to 2.88 Å [cuboctahedron]", "Pd4": "2 V at 2.75 Å, 8 Pd (2 at 2.75, 4 at 2.82 and 2 at 2.88 Å) and 2 Sb at 2.79 Å [cuboctahedron]", "Pd5": "8 Pd (6 at 2.82 and 2 at 2.83 Å) and 4 Sb (2 at 2.83 and 2 at 2.92 Å) [cuboctahedron]", "Sb1 and Sb2": "12 Pd at 2.79 to 2.92 Å [cuboctahedron]"}, "shortest_distances_of_other_pairs_Å": {"V–Sb": 3.83, "V–V": 3.99, "Sb–Sb": 3.99}, "lowest_mixture_of_other_formulas": [{"formula": "Pd20Sb7", "space_group": "R-3", "share_of_atoms": 0.723, "formation_energy_eV_per_atom": -0.439, "structure_is_from": "the Materials Project"}, {"formula": "VPd3", "space_group": "I4/mmm", "share_of_atoms": 0.196, "formation_energy_eV_per_atom": -0.278, "structure_is_from": "the Materials Project"}, {"formula": "VPd5", "space_group": "Cmmm", "share_of_atoms": 0.08, "formation_energy_eV_per_atom": -0.224, "structure_is_from": "Alexandria"}], "energy_above_that_mixture_meV_per_atom": 52}, "notes_on_the_results": {"notes": ["The magnetic order is undecided, since the lowest states are too close to rank with confidence."]}, "run_times": {"relaxation_and_ground_state": ["The learned potential PET-OMat, first guess at the structure, which DFT may not use (16 atoms): 8 s on 4 vCPUs (AMD EPYC).", "r²SCAN single point, 2 runs (16 atoms): 22 s (196 k-points, light settings) and 31 s (32 k-points, spin-polarised) on 4 vCPUs (Intel Xeon).", "r²SCAN single point, 14 runs (spin-polarised): from 20 s (16 atoms, 196 k-points, light settings) to 4.6 min (32 atoms, 576 k-points) on 16 vCPUs (Intel Xeon), summing to 24 min.", "r²SCAN relaxation, 5 runs (spin-polarised): from 41 s (16 atoms, 196 k-points, 5 steps) to 5.0 min (32 atoms, 576 k-points, 4 steps) on 16 vCPUs (Intel Xeon), summing to 12 min.", "r²SCAN single point (32 atoms, 324 k-points, spin-polarised): 34 min on 32 vCPUs (Intel Xeon).", "r²SCAN single point with band energies (32 atoms, 576 k-points, bands at 118 k-points, spin-polarised): 8.6 min on 16 vCPUs (Intel Xeon).", "r²SCAN single point with density of states (32 atoms, 50 k-points, 400-point k-mesh for the density of states, spin-polarised): 93 s on 16 vCPUs (Intel Xeon).", "r²SCAN+SOC single point with density of states (32 atoms, 50 k-points, 400-point k-mesh for the density of states): 6.4 min on 16 vCPUs (Intel Xeon).", "Together these used 33 vCPU-hours."]}}